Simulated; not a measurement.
{"formula": "Ag2MnAsS4", "space_group": "I-4", "property": "lattice thermal conductivity", "of": {"temperature_K": 300}, "method": {"name": "harmonic phonons by finite displacements in r²SCAN", "program": "Our DFT code for the forces and phonopy 4.13 for the interpolation, with our own scripts for the force constants and sums", "known_error": "In our tests of r²SCAN, 11 of 136 crystals with a measured structure had an imaginary mode, and in 7 crystals whose lowest mode was at 20i to 73i cm⁻¹, VASP's lay within 9 cm⁻¹ of it."}, "notes": ["The electrons are smeared by 0.15 eV, which weakens any anomaly that comes from the Fermi surface.", "The k-points can move a metal's low modes far: in our tests a denser mesh raised one by half in one metal, and made a large imaginary one real in another.", "Wavevectors q are in the reciprocal axes of the conventional cell.", "The remaining notes are on the crystal's structure and ground state.", "r²SCAN can give a metal moments that are too large, or that the real one lacks, and can choose the wrong order."], "caution": "The crystal's structure or ground state is in some doubt; see the notes after the results.", "values": {"conductivity_W_per_m_K": null}, "structure": {"cell": {"a": 5.769, "c": 10.862}, "sites": [["Ag", "2a", 0, 0, 0], ["Ag", "2c", 0, 0.5, 0.25], ["Mn", "2b", 0, 0, 0.5], ["As", "2d", 0, 0.5, 0.75], ["S", "8g", 0.2209, 0.2527, 0.625]], "relaxed_in": "r²SCAN", "starting_structure": "a calculated one from the Alexandria database"}, "ground_state": {"method": "r²SCAN", "program": "our DFT code", "energy_above_hull_meV_per_atom": 89, "magnetic_order": "ferromagnetic"}, "notes_on_the_results": {"notes": ["No conductivity was calculated, since the Boltzmann equation needs every phonon to be real.", "There are imaginary modes at 1 of the 4 wavevectors that were calculated. The lowest calculated mode is 28i cm⁻¹ at the zone-boundary point q = (0, 0, 1). It has 44% of its kinetic energy on Ag, 36% on S and 19% on Mn, and moves the atoms mostly perpendicular to c. So in r²SCAN the crystal would distort at 0 K, but that functional can invent such a mode in a magnetic metal. In our test it gave a stable ferromagnet (hcp Co) a mode of about 250i cm⁻¹ in two codes, where PBEsol has a real one at 266 cm⁻¹.", "The remaining notes are on the crystal's structure and ground state.", "The Mn ions lie on a symmetry axis and, by a rough count from the net moment, may have their d level partly filled, and no run started from a Jahn–Teller distortion that alternates from ion to ion. So r²SCAN could have missed a gap that needs such a distortion, or an order of the orbitals or charges.", "The ground state's bands, in r²SCAN, touch or overlap only slightly, and that functional can close a real gap."]}, "run_times": {"this_property": ["Our DFT code, r²SCAN single point, 104 runs (spin-polarised): from 18 s (8 atoms, 576 k-points) to 6.4 min (16 atoms, 576 k-points) on 16 vCPUs, summing to 4.1 h.", "phonopy, phonon spectrum and thermal properties from given force constants (8 atoms): 2 s on 4 vCPUs (AMD EPYC).", "phonopy, phonon density of states from given force constants (8 atoms): 2 s on 4 vCPUs (AMD EPYC).", "Together these used 66 vCPU-hours."]}}